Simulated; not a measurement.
{"formula": "CdS", "space_group": "P6_3mc", "property": "the band gap in LAK, TASK, mTASK or HLE17, semilocal stand-ins for a hybrid", "method": {"name": "a meta-GGA made for gaps, starting from the crystal as relaxed in r²SCAN+rVV10", "program": "VASP 6.6.1", "settings": {"functional": "TASK"}, "run_in": "TASK", "in_general": "Each meta-GGA is self-consistent on the ground state's structure and magnetic order, without spin–orbit coupling. In our tests against measured gaps, mean errors for s–p semiconductors and wide-gap insulators were: TASK +0.1 and −0.5 eV, mTASK +0.4 and +0.5, LAK −0.2 and −2.4, HLE17 −0.3 and −1.7, and r²SCAN −0.6 and −2.5. All were low for oxides with empty d shells, and TASK averaged −0.7 in oxides and fluorides. VASP gives the levels, and our own scripts find the band edges. Any check in GPAW calls Libxc through a wrapper of our own for LAK and HLE17, and makes some of its PAW files afresh."}, "values": {"band_gap_in_TASK_in_eV": 2.81, "excess_of_the_least_direct_gap_over_the_band_gap_in_TASK_in_eV": 0}, "structure": {"cell": {"a": 4.146, "c": 6.731}, "sites": [["Cd", "2b", "1/3", "2/3", 0], ["S", "2b", "1/3", "2/3", 0.3773]], "relaxed_in": "r²SCAN+rVV10", "starting_structure": "a measured one from the Crystallography Open Database"}, "notes_on_the_results": {"notes": ["Band gap in TASK, by VASP, on the structure that r²SCAN+rVV10 gave: 2.81 eV, direct, at Γ.", "Band gap in r²SCAN+rVV10 itself, by our DFT code in the ground state: 1.61 eV, direct, at Γ."]}, "run_times": {"this_calculation": ["VASP, TASK ground state and band-edge search (4 atoms, 144 k-points): 56 s on 16 vCPUs (AMD EPYC)."]}}